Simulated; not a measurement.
{"film": "Ru", "face": "Ru(0001)", "precursor": "RuOF4", "co_reactants": ["Si2H6"], "about": "A calculated cycle of thermal atomic layer deposition (ALD), in growth on one face of the film itself, so it says nothing of nucleation on another material. Its values are calculated, and use a measurement only where they say so. The precursor and the process may never have been tried, and volatility wasn't calculated. * marks an adsorbed species, (g) a gas and (s) a solid. Formulas show which atoms are joined, and no multiple bonds.", "caveat": "In rev-vdW-DF2's tests of this slab with Cl, CO and an adatom, a finer k-mesh than the energies' moved an energy of adsorption by up to 0.01 eV (0.5%), a wider cell (where the site was the same) by 0.01 eV (0.6%), and more held layers by 0.07 eV (3.3%), where the percentages are of those energies' mean size.", "series": ["Thermal ALD on Ru(0001) with Si2H6, in which the metal's precursor changes", "Thermal ALD on Ru(0001) from RuOF4, in which the co-reactant changes", "Thermal ALD from RuOF4 and Si2H6, in which the film or its face changes"], "conditions": "RuOF4 at 10 Pa for 2 s, then Si2H6 at 100 Pa for 10 s, each followed by 5 s in vacuum.", "method": {"slab": "The slab was cut from the crystal at rev-vdW-DF2's lattice (a = 2.711, c = 4.276 Å), and is 6.4 Å thick, with its lowest 50% of atoms held.", "dft": "Plane-wave PAW DFT in our DFT code. Each adsorbed fragment and each step was calculated alone on a slab about 11 to 14 Å wide. Learned potentials proposed poses and paths, and rev-vdW-DF2 gave the structures and the adsorbates' harmonic vibrations. r²SCAN+rVV10, optB88-vdW and RPBE are single points on those. optB88-vdW is close kin to rev-vdW-DF2, so their agreement shows little. RPBE has no dispersion, and can leave a molecule unbound on those structures, which acts as a false barrier to its landing, so its kinetics means little for bulky precursors.", "network": "The steps were listed by rule: the loss of each ligand, the scissions of small fragments, chosen transfers of H and of ligands, and the ways to volatile products. A step outside that list may be faster. A metal complex or silane that any of our cycles doses is taken only in the pose in which it lands, even where a step makes it on the face. Some have a form that is lower by 0.2 to about 2 eV, so such a step can be far too slow.", "rates": "Harmonic transition-state theory, on the adsorbates' own modes less a saddle's lowest, with those under 50 cm⁻¹ raised to that, and ideal gases with their full entropy. There's no tunnelling, and equivalent paths count once. Diffusion and a molecule's landing in its adsorbed state are assumed to have no barrier. An atom joins or leaves a solid, with no barrier, as a bare adatom. On a flat face a lone one usually lies well above the solid, so the last ligand may leave more easily at a real step or island. A metal atom can also do so with one of the face's O, as at a kink, and in a further run with one halogen. Either can give etching, which may or may not be real. Where DFT's layers of a compound film's own elements, or of Al or Zn, gather into islands, atoms also pass straight between those and the solids, which can speed etching as well as growth, though a step's values are a lone adatom's. Other atoms first have to leave theirs.", "simulation": "Our own mean-field rate equations, with 15 sites a nm² and nothing fitted to measurements, ran from the clean face for up to 100 cycles. Residues can go on building up for thousands, so even a growth that isn't marked as still changing may later fall, or stop. By-products never return, one with a metal, Si or B but no C or H leaves no faster than its vapour pressure in that functional allows (where it isn't also a reactant, and the calculated solids and 100 Pa of O2 can make it up; RPBE's is often many powers of ten above the others', and can give false etching), and the face keeps its structure. In a cycle, residues stay on top and block the face, and a solid that their chemical potentials favour is only noted. The precursor was also run by itself, on the steps that all its cycles on this face share, and once more with its metal's carbides, nitrides, oxides and phosphides free to grow and one atomic layer of the film within reach. Any carbon of its own can also become graphite, with no barrier, in a third such run, and in no other. In those three its own O, and its N except on a nitride, are crowded as its other fragments are. No other solid has a surface of its own, so the model can miss the growth of an oxide that ends a real window. The cycles ended sooner only where they repeated exactly, or were very slow to integrate. Any others are marked as still changing if their deposit varied by over 5% plus 0.005 atoms a nm² in the last 30, unless they swing. A swing's mean can depend on the time steps. Si or B that nothing takes up stays adsorbed, so its dose limits itself by assumption. Bare foreign adatoms that are under 1e-20 a site name no solid, unless the face also holds islands of them, or bare carbon chains. A gas whose solids weren't calculated is assumed to have another halide's vapour pressure: RuF3 takes RhF3's, RuF4 takes RhF4's, RuOF3 takes MoOF3's, RuOF2 takes MoOF2's and RuOF takes MoOF's. In rev-vdW-DF2 at 300 °C, 37 pairs of one metal's like chlorides, bromides and iodides, of which at least one was under 100 Pa, differed by a mean 0.8 powers of ten (6% of the free energy of vaporisation), and Mo's and Rh's fluorides by up to 4.", "crowding": "A fragment's binding weakens as in DFT's layers of it, or of one with the same two or more atoms other than H, and steeply beyond the densest, which a small cell can make too sharp for a large ligand. Any other, and NH3, is raised by the layer's spreading pressure times its van der Waals footprint, and if it's volatile by at most its binding. Any attraction in DFT's layers is left out, unless single atoms gather into islands. A gas with a calculated vapour pressure counts as volatile above 1e-4 Pa, a sharp switch that can itself start or stop the growth. Only this cycle's own layers lend their curves, so another cycle on this face may crowd the same fragment differently. A molecule that may lie on top of the layer takes almost no room, so one that evaporates slowly can pile up past a layer. A metal complex's saddle is raised as its reactants are, and any other by the mean of its two sides. There are no hydrogen bonds between unlike species, so NH3 and H2O are hindered too much. In 5678 of our rev-vdW-DF2 calculations of a fragment or a saddle in a layer of another, made after this rule was chosen, the mean rise was 0.52 eV, and 0.80 eV by this rule, whose mean error was 0.50 eV (77% of the rises' mean size). 40% of those layers were of O, CO, Cl or F, and 75% on pure metals. A full layer can jam, since a step's products need their whole size in it, which can give a false lack of growth. Growth can be very sensitive to those sizes: making one residue 7% smaller cut one cycle's a hundredfold, and giving fragments that differ only in H their own sizes, in place of one, moved some onsets by over 200 K, in several functionals alike. The model also assumes that H crowds only H, that bare metal atoms crowd only each other, that a co-reactant's own O, N, halogen, Si, B, Al or Zn species crowd only each other (but for O beside a halide or oxide precursor), and that all the rest crowd each other. In DFT's layers those groups do crowd each other. The assumption stands in for a real layer's defects and for reactions on top of it, so the groups' amounts can add up to more than a real face holds. One further run has a single group."}, "checks_against_measurements": ["This model missed our pass mark against published processes (70% of each outcome right, and temperatures within 50 K, better than guessing their median and 75% in order). So did an earlier version, whose cases guided its changes. It ran at its own doses, on flat faces, and is fitted to no case, but wasn't built blind to any. Growth counted, self-limited or not, at any temperature that the paper tried, unless one foreign solid stayed favoured. The figures are rev-vdW-DF2's. Its new cases are too few for a pass. Of 6 processes that grew the metal, it grew it in 3, but all of those are just old cases with one more dose. In 6 that grew an oxide or a nitride, it grew no metal, but nothing else either. For 7 precursors, its temperatures of decomposition were a mean 219 K from the published ones (42% of the absolute temperature; +162 K with its sign), or 120 K (23%; +40 K) if their carbon can become graphite, against 85 K for guessing their median. Many of the published ones are only upper bounds, and one is disputed. On the old cases, which are no test of the changes, it grew the metal in 19 of the 24 that did (RPBE in 4, and rev-vdW-DF2 in 2 if every adsorbate crowds every other), and wrongly in 3 of the 11 that didn't. It was off by 78 K (16%; +58 K) in 18 lowest reported temperatures of growth, against 47 K for guessing, and by 267 K (50%; +255 K) in 8 of decomposition, or 126 K (24%; +37 K) with graphite, against 86 K. Temperatures outside 50 to 650 °C count as those ends, and without graphite 9 of the 15 precursors didn't decompose below 650 °C. Most of the processes that grew the metal burn the ligands of Ru, Rh or Ir, and none confirms the model's growth from a chloride, or of a silicide or an aluminide.", "Against the tabulated enthalpies of 26 whole reactions of 12 precursors (halides, carbonyls and RuO₄), for each molecule of precursor, the mean absolute error was 1.57 eV (47% of the mean size) in rev-vdW-DF2, 1.59 (47%) in r²SCAN+rVV10, 1.94 (57%) in optB88-vdW and 1.76 (52%) in RPBE. Every one was too far uphill in every method, so the methods' spread doesn't show this error. VASP repeated three of them in all but RPBE, and was a further 0.05 to 0.36 eV uphill (2% to 13% of the error). In rev-vdW-DF2, 93 differences between them of over 0.3 eV (5.1 on average) were 15% off, and 95% had the right sign. So rev-vdW-DF2 missed our pass mark (0.5 eV and 15%). For 3 that burn two precursors' ligands, the mean absolute error was 5.53 eV (8.9% of the mean size) in rev-vdW-DF2, 4.46 (7.1%) in r²SCAN+rVV10, 5.67 (9.1%) in optB88-vdW and 4.88 (7.8%) in RPBE. So rev-vdW-DF2 missed our pass mark (the same).", "Against 15 barriers of small molecules on Ru, Rh, Ir and NiAl, derived from measurements (three are those of functionals that match molecular beams, one of them RPBE), the mean absolute error was 0.41 eV (46% of the mean size) in rev-vdW-DF2, 0.50 (55%) in r²SCAN+rVV10, 0.35 (39%) in optB88-vdW and 0.16 (18%) in RPBE. On average rev-vdW-DF2 put the 7 from the gas 0.56 eV (77%) too low, the 5 splittings on the surface 0.29 eV (31%) too low and the 3 recombinations 0.28 eV (22%) too high. In rev-vdW-DF2, 29 differences between them of over 0.2 eV (0.87 on average) were 58% off, and 86% had the right sign. So rev-vdW-DF2 missed our pass mark (0.2 eV and 25%, with differences under 50% off and 85% right in sign). RPBE met it. Trends between faces are barely tested. No measured case had a halogen, a precursor or a large ligand, or was on Mo or a silicide.", "Against 9 binding energies of H, O and small molecules on Ru, Rh and Ir, derived from measurements, the mean absolute error was 0.33 eV (29% of the mean size) in rev-vdW-DF2, 0.49 (43%) in r²SCAN+rVV10, 0.33 (29%) in optB88-vdW and 0.29 (25%) in RPBE. In rev-vdW-DF2, all of them were too strong. RPBE's error is mostly that of NH₃ and two alkanes, which it binds too weakly or not at all. In rev-vdW-DF2, 7 differences between them of over 0.2 eV (0.61 on average) were 25% off, and 100% had the right sign. So rev-vdW-DF2 missed our pass mark (0.2 eV and 25%, with differences under 50% off and 85% right in sign). Trends between faces are barely tested. No measured case had a halogen, a precursor or a large ligand, or was on Mo or a compound."], "this_network": {"fragments": 46, "steps": {"with a saddle": 51, "with no saddle on their lowest proposed path": 7, "with an estimated top": 5, "dropped, since a fragment of theirs falls apart by itself": 5, "left out for want of a value": 1}, "layers": 8, "left_out": ["RuOF4* + H* → RuOF3* + HF*"]}, "how_steps_are_given": "All are for the bare face, and count from reactants that lie apart, so crowding changes them. A rate is the constant times each reactant's coverage, and a landing's is for one site at its dose's pressure. The bonds and the prefactor are rev-vdW-DF2's, and the prefactor goes with the electronic barrier at 300 °C. The lists of fastest steps rank only scissions, chosen transfers and desorption, and not additions or most other reverse steps, which may be faster.", "cycle": {"simulation": "rev-vdW-DF2's at 425 °C", "outcome": "self-limited growth, with solid RuO2 favoured", "its last cycle's balance for each Ru atom, to two figures, without traces but with side reactions, which an endless supply of gas can make huge": "11 RuOF4(g) + 2.4 Si2H6(g) → Ru(s) + 0.87 RuF4(g) + 8.5 RuOF3(g) + 0.56 RuO4(g) + 2.4 SiF4(g) + 2.4 SiF2(g) + 0.045 SiH3OH(g) + 7 H2(g) + 0.06 O2(g) + 0.3 HF(g)", "doubt": "For its gases to leave at 425 °C, the model's crowding has to weaken their binding: RuOF3's by at least 1.7 eV, RuF4's by at least 1.4 eV and RuO4's by at least 2.3 eV. On a real face they may stay, or react in another way.", "route": "One closed route along that cycle's net flows, for one unit of Ru. Others run beside it, so its net reaction needn't be the balance.", "net": {"reaction": "4/3 RuOF4(g) + 2/3 Si2H6(g) → Ru(s) + 1/3 RuO4(g) + 4/3 SiF4(g) + 2 H2(g)", "electronic energy, and free energy at 200, 300 and 400 °C with each gas at 1 bar, in eV": {"rev-vdW-DF2": [-11.1, -11.84, -11.97, -12.12], "r²SCAN+rVV10": [-11.57, -12.3, -12.44, -12.58], "optB88-vdW": [-11.02, -11.75, -11.89, -12.03], "RPBE": [-10.38, -11.11, -11.25, -11.39]}, "agreement": "The functionals agree on the sign at 300 °C, where they differ by up to 1.19 eV, or 10% of its mean size.", "by_other_methods": {"about": "Enthalpy at 298 K, partly from measurement. The gases and the solid's free atoms are in each method, in Gaussians, with rev-vdW-DF2's vibrations. It has no spin–orbit coupling, whose lowering of a heavy atom would put deposition further downhill. No rate or simulation uses it. Against the tabulated enthalpies of 12 reductions of gaseous halides and oxides by H₂, the mean absolute error was 0.46 eV (20% of the mean size) in ωB97M-V, 0.55 (23%) in ωB97M(2) and 0.35 (15%) in CCSD(T). So ωB97M-V missed our pass mark (0.5 eV and 15%). On the 26 reactions by which the slabs' methods were checked, the mean absolute error was 0.72 eV (21% of the mean size) in ωB97M-V, 0.85 (25%) in ωB97M(2) and 0.32 (9.4%) in CCSD(T). On the 3 that burn ligands, the mean absolute error was 1.68 eV (2.7% of the mean size) in ωB97M-V, 1.68 (2.7%) in ωB97M(2) and 0.32 (2.1%) in CCSD(T) (on the 1 that gave a value). No scored case had Rh or Ir.", "enthalpy_at_25_°C_eV": {"CCSD(T)": -13.42, "ωB97M-V": -12.83, "ωB97M(2)": -12.41}}}, "doses": [{"dose": "RuOF4", "sum": "4/3 RuOF4(g) + 4/3 Si* → Ru(s) + 1/3 RuO4(g) + 4/3 SiF4(g)", "steps": [{"step": "RuOF4(g) → RuOF4*", "times": "4/3", "rev-vdW-DF2": [-4.61, 0.0, 3.8, 3.7, 3.7], "r²SCAN+rVV10": [-5.4, 0.0, 3.8, 3.7, 3.7], "optB88-vdW": [-4.69, 0.0, 3.8, 3.7, 3.7], "RPBE": [-2.98, 0.0, 3.8, 3.7, 3.7]}, {"step": "RuOF4* + Si* → RuOF3* + SiF*", "times": "4/3", "rev-vdW-DF2": [-1.67, 0.42, 9.0, 9.8, 10.3], "r²SCAN+rVV10": [-1.67, 0.54, 7.7, 8.7, 9.4], "optB88-vdW": [-1.67, 0.41, 9.1, 9.8, 10.4], "RPBE": [-2.03, 0.41, 9.1, 9.8, 10.4], "bonds_at_the_saddle": "Ru–F 2.37 Å, F–Si 2.14 Å", "log10_prefactor": 13.5}, {"step": "RuOF3* → RuOF2* + F*", "times": "4/3", "rev-vdW-DF2": [-0.27, 0.34, 9.0, 9.6, 10.0], "r²SCAN+rVV10": [-0.17, 0.49, 7.4, 8.3, 8.9], "optB88-vdW": [-0.21, 0.37, 8.7, 9.4, 9.8], "RPBE": [-0.17, 0.45, 7.8, 8.6, 9.2], "bonds_at_the_saddle": "Ru–F 2.12 Å", "log10_prefactor": 12.6}, {"step": "RuOF2* → RuOF* + F*", "times": "4/3", "rev-vdW-DF2": [-0.18, 0.21, 10.9, 11.3, 11.6], "r²SCAN+rVV10": [-0.16, 0.29, 10.1, 10.6, 11.0], "optB88-vdW": [-0.19, 0.21, 11.0, 11.4, 11.6], "RPBE": [-0.27, 0.13, 11.8, 12.0, 12.2], "bonds_at_the_saddle": "Ru–F 2.99 Å", "log10_prefactor": 13.2}, {"step": "RuOF* → RuO* + F*", "times": "4/3", "rev-vdW-DF2": [0.42, 0.83, 4.0, 5.5, 6.6], "r²SCAN+rVV10": [0.41, 0.77, 4.6, 6.0, 7.0], "optB88-vdW": [0.41, 0.82, 4.1, 5.6, 6.7], "RPBE": [0.38, 0.98, 2.4, 4.2, 5.5], "bonds_at_the_saddle": "Ru–F 3.05 Å", "log10_prefactor": 12.8}, {"step": "SiF* + F* → SiF2*", "times": "4/3", "rev-vdW-DF2": [-0.57, 0.42, 8.4, 9.2, 9.7], "r²SCAN+rVV10": [-0.52, 0.55, 7.0, 8.0, 8.7], "optB88-vdW": [-0.61, 0.4, 8.6, 9.3, 9.9], "RPBE": [-0.71, 0.38, 8.8, 9.5, 10.0], "bonds_at_the_saddle": "F–Si 2.48 Å", "log10_prefactor": 12.8}, {"step": "SiF2* + F* → SiF3*", "times": "4/3", "rev-vdW-DF2": [-0.71, 0.38, 8.5, 9.2, 9.7], "r²SCAN+rVV10": [-0.77, 0.4, 8.3, 9.1, 9.6], "optB88-vdW": [-0.75, 0.37, 8.7, 9.4, 9.8], "RPBE": [-0.73, 0.38, 8.5, 9.3, 9.8], "bonds_at_the_saddle": "Si–F 2.45 Å", "log10_prefactor": 12.6}, {"step": "SiF3* + F* → SiF4*", "times": "4/3", "note": "Its top is the highest of several saddles.", "rev-vdW-DF2": [-0.02, 0.61, 5.7, 6.9, 7.7], "r²SCAN+rVV10": [0.14, 0.67, 5.1, 6.4, 7.3], "optB88-vdW": [-0.09, 0.58, 6.1, 7.2, 8.0], "RPBE": [-0.51, 0.5, 6.9, 7.8, 8.5], "bonds_at_the_saddle": "Si–F 1.67 Å", "log10_prefactor": 12.3}, {"step": "SiF4* → SiF4(g)", "times": "4/3", "rev-vdW-DF2": [0.21, 0.21, 13.0, 13.1, 13.1], "r²SCAN+rVV10": [0.33, 0.33, 11.7, 12.1, 12.4], "optB88-vdW": [0.3, 0.3, 12.2, 12.5, 12.7], "RPBE": [-0.13, 0.0, 13.0, 13.1, 13.1], "log10_prefactor": 14.9}, {"step": "RuO* → Ru(s) + O*, as at a kink, with no saddle by assumption", "reaction_energy_eV": {"rev-vdW-DF2": -1.85, "r²SCAN+rVV10": -2.03, "optB88-vdW": -1.77, "RPBE": -1.39}}, {"step": "RuO* + O* → RuO2*", "times": "1/3", "rev-vdW-DF2": [0.41, 0.62, 5.8, 6.9, 7.7], "r²SCAN+rVV10": [0.41, 0.6, 5.9, 7.0, 7.8], "optB88-vdW": [0.41, 0.61, 5.9, 7.0, 7.8], "RPBE": [0.72, 0.92, 2.5, 4.2, 5.4], "bonds_at_the_saddle": "Ru–O 2.40 Å", "log10_prefactor": 12.3}, {"step": "RuO2* + O* → RuO3*", "times": "1/3", "rev-vdW-DF2": [0.76, 1.1, 1.4, 3.5, 4.9], "r²SCAN+rVV10": [0.84, 1.21, 0.3, 2.6, 4.2], "optB88-vdW": [0.76, 1.1, 1.4, 3.5, 4.9], "RPBE": [0.4, 0.88, 3.8, 5.5, 6.6], "bonds_at_the_saddle": "Ru–O 2.14 Å", "log10_prefactor": 13.2}, {"step": "RuO3* + O* → RuO4*, with no saddle by assumption", "times": "1/3", "note": "Many starts of RuO4* fell apart as they relaxed on the learned potential PET-MAD, so the simulation lets it split and rejoin with no saddle, beside any path that has one. DFT didn't test that.", "reaction_energy_eV": {"rev-vdW-DF2": 1.22, "r²SCAN+rVV10": 1.35, "optB88-vdW": 1.2, "RPBE": 1.35}}, {"step": "RuO4* → RuO4(g)", "times": "1/3", "rev-vdW-DF2": [4.7, 4.7, -33.4, -24.8, -18.8], "r²SCAN+rVV10": [5.44, 5.44, -41.3, -31.3, -24.3], "optB88-vdW": [4.7, 4.7, -33.4, -24.8, -18.8], "RPBE": [2.85, 2.85, -13.8, -8.6, -5.0], "log10_prefactor": 16.5}]}, {"dose": "Si2H6", "sum": "2/3 Si2H6(g) → 2 H2(g) + 4/3 Si*", "steps": [{"step": "Si2H6(g) → SiH2* + SiH* + 3 H*", "times": "2/3", "note": "No minimum was found for Si2H6*, whose pieces stand for it.", "rev-vdW-DF2": [-5.73, 0.0, 5.0, 5.0, 4.9], "r²SCAN+rVV10": [-6.46, 0.0, 5.0, 5.0, 4.9], "optB88-vdW": [-5.25, 0.0, 5.0, 5.0, 4.9], "RPBE": [-4.35, 0.0, 5.0, 5.0, 4.9]}, {"step": "SiH2* → SiH* + H*", "times": "2/3", "rev-vdW-DF2": [-0.13, 0.01, 13.0, 13.1, 13.1], "r²SCAN+rVV10": [-0.11, 0.02, 13.0, 13.1, 13.1], "optB88-vdW": [-0.11, 0.02, 13.0, 13.1, 13.1], "RPBE": [-0.09, 0.03, 13.0, 13.1, 13.1], "bonds_at_the_saddle": "Si–H 2.31 Å", "log10_prefactor": 13.2}, {"step": "SiH* → Si* + H*", "times": "4/3", "rev-vdW-DF2": [-0.24, 0.1, 12.5, 12.6, 12.7], "r²SCAN+rVV10": [-0.25, 0.11, 12.4, 12.5, 12.6], "optB88-vdW": [-0.18, 0.14, 12.0, 12.2, 12.4], "RPBE": [-0.11, 0.19, 11.5, 11.8, 12.0], "bonds_at_the_saddle": "Si–H 2.09 Å", "log10_prefactor": 13.5}, {"step": "2 H* → H2*, with no saddle by assumption", "times": "2", "note": "Many starts of H2* fell apart as they relaxed on the learned potential PET-MAD, so the simulation lets it split and rejoin with no saddle, beside any path that has one. DFT didn't test that.", "reaction_energy_eV": {"rev-vdW-DF2": 0.71, "r²SCAN+rVV10": 0.77, "optB88-vdW": 0.67, "RPBE": 0.66}}, {"step": "H2* → H2(g)", "times": "2", "rev-vdW-DF2": [0.52, 0.52, 9.1, 9.9, 10.5], "r²SCAN+rVV10": [0.69, 0.69, 7.3, 8.5, 9.3], "optB88-vdW": [0.44, 0.44, 9.9, 10.6, 11.1], "RPBE": [0.28, 0.28, 11.6, 12.0, 12.3], "log10_prefactor": 14.5}]}]}, "competing_reactions": {"fastest_steps_of_each_reactant_and_ligand": {"RuOF4*": [{"step": "RuOF4* → RuF4* + O*", "rev-vdW-DF2": [-0.75, 0.06, 12.2, 12.3, 12.3], "r²SCAN+rVV10": [-0.9, 0.02, 12.5, 12.6, 12.6], "optB88-vdW": [-0.83, 0.05, 12.3, 12.4, 12.4], "RPBE": [-0.64, 0.04, 12.3, 12.4, 12.5], "bonds_at_the_saddle": "Ru–O 2.46 Å", "log10_prefactor": 12.8}, {"step": "RuOF4* → RuOF3* + F*", "rev-vdW-DF2": [-0.41, 0.25, 10.8, 11.2, 11.5], "r²SCAN+rVV10": [-0.43, 0.31, 10.1, 10.7, 11.1], "optB88-vdW": [-0.43, 0.24, 10.8, 11.3, 11.6], "RPBE": [-0.56, 0.14, 11.9, 12.2, 12.4], "bonds_at_the_saddle": "Ru–F 2.35 Å", "log10_prefactor": 13.4}, {"step": "RuOF4* + Si* → RuOF3* + SiF*", "values": "as above"}, {"step": "RuOF4* → RuOF4(g)", "rev-vdW-DF2": [4.61, 4.61, -31.1, -22.7, -16.8], "r²SCAN+rVV10": [5.4, 5.4, -39.6, -29.7, -22.7], "optB88-vdW": [4.69, 4.69, -32.0, -23.4, -17.4], "RPBE": [2.98, 2.98, -13.8, -8.4, -4.6], "log10_prefactor": 17.8}]}, "the_precursor_alone": {"about": "One dose and purge of the precursor on the clean face at 400 °C, in rev-vdW-DF2's simulation.", "gases_given_off_less_taken_up_per_nm2": {"RuOF4(g)": -13, "RuF4(g)": 11, "RuOF3(g)": 1.0, "O2(g)": 0.063}, "left_on_each_nm2": {"O*": 12, "F*": 4.1}, "doubt": "For its gases to leave at 400 °C, the model's crowding has to weaken their binding: RuF4's by at least 1.4 eV and RuOF3's by at least 1.8 eV. On a real face they may stay, or react in another way.", "one_of_its_routes": "RuOF4(g) → RuF4(g) + O*", "steps": [{"step": "RuOF4(g) → RuOF4*", "values": "as above"}, {"step": "RuOF4* → RuF4* + O*", "values": "as above"}, {"step": "RuF4* → RuF4(g)", "rev-vdW-DF2": [4.07, 4.07, -24.4, -17.0, -11.8], "r²SCAN+rVV10": [4.28, 4.28, -26.6, -18.8, -13.4], "optB88-vdW": [4.19, 4.19, -25.6, -18.0, -12.7], "RPBE": [2.42, 2.42, -6.8, -2.5, 0.6], "log10_prefactor": 18.8}]}, "by_thermodynamics": {"about": "Each reactant's most favourable overall reaction by itself or with the film, whatever its rate, among the calculated solids and this network's gases, by rev-vdW-DF2's free energy at 300 °C.", "RuOF4": {"reaction": "1/2 Ru(s) + RuOF4(g) → 1/2 RuO2(s) + RuF4(g)", "electronic energy, and free energy at 200, 300 and 400 °C with each gas at 1 bar, in eV": {"rev-vdW-DF2": [0.01, -0.09, -0.11, -0.13], "r²SCAN+rVV10": [-0.68, -0.78, -0.8, -0.82], "optB88-vdW": [-0.16, -0.26, -0.28, -0.3], "RPBE": [0.09, -0.01, -0.03, -0.05]}, "agreement": "The functionals agree on the sign at 300 °C, where they differ by up to 0.77 eV, or 252% of its mean size."}, "Si2H6": {"reaction": "2 Ru(s) + Si2H6(g) → 2 RuSi(s) + 3 H2(g)", "electronic energy, and free energy at 200, 300 and 400 °C with each gas at 1 bar, in eV": {"rev-vdW-DF2": [-2.89, -3.89, -4.07, -4.26], "r²SCAN+rVV10": [-3.13, -4.13, -4.31, -4.5], "optB88-vdW": [-2.43, -3.43, -3.61, -3.8], "RPBE": [-2.54, -3.54, -3.72, -3.91]}, "agreement": "The functionals agree on the sign at 300 °C, where they differ by up to 0.70 eV, or 18% of its mean size."}}, "decomposition_in_the_gas": {"method": "Single points in Gaussian bases in our DFT code, on PBE0-D3(BJ) structures, for the single steps that a search with the learned potential OrbMol-v2 found likeliest. Saddles have transition-state theory's rates, and bonds that break without one a ceiling, from rejoining at every collision. The rates are for 10 Pa of the vapour in 100 Pa of N2, and are forward ones alone, so less is lost where the products rejoin. Surfaces, chains and routes of several steps aren't counted, and can be far faster. Against 5 measured rates of silanes' and aluminium alkyls' eliminations at high pressure, the rates were off by a mean factor of 18.1 in ωB97M-V, 19.8 in PBE0-D3(BJ) and 86.0 in r²SCAN-D4. As free-energy barriers, in ωB97M-V, 8 differences between them of over 0.2 eV (0.68 on average) were 29% off, and 100% had the right sign. So ωB97M-V missed our pass mark (tenfold, with differences under 50% off and 85% right in sign). No transition metal's rate was checked, nor the slowing at low pressure. These rates aren't in the simulation.", "RuOF4": {"fastest_at_400_°C": "RuOF4 → RuOF3 + F", "log10 of a ceiling on the calculated channels' forward rate per second at 200, 300 and 400 °C": {"ωB97M-V": [-12.8, -8.1, -4.8], "PBE0-D3(BJ)": [-13.3, -8.5, -5.2], "r²SCAN-D4": [-17.9, -12.1, -8.2], "ωB97M(2)": [-15.1, -9.9, -6.4], "CCSD(T)": [-14.0, -9.0, -5.7]}}, "Si2H6": {"fastest_at_400_°C": "Si2H6 → SiH4 + SiH2", "doubts": ["Some of these results are doubtful; see the notes after them."], "log10 of the calculated channels' forward rate per second at 200, 300 and 400 °C": {"ωB97M-V": [-7.6, -3.8, -1.2], "PBE0-D3(BJ)": [-9.8, -5.4, -2.5], "r²SCAN-D4": [-9.9, -5.5, -2.6], "ωB97M(2)": [-8.0, -4.1, -1.5], "CCSD(T)": [-8.0, -4.1, -1.5]}, "notes_on_the_results": {"doubts": ["This molecule is one of the check's. At 327 °C and high pressure, ωB97M-V's rate for single molecules is 25 times too fast."]}}}}, "simulated_growth": {"about": "Simulated every 25 °C. Growth is the metal's atoms a nm² in the last cycle, and counts from 0.15. That deposit may then still be changing, by tenfold or more. What one reactant deposits otherwise is named at about that share, and etching is a net loss of the metal. Such rates assume an endless supply of gas. Self-limited growth needn't be saturated, since the cycle may clear the residues that stop a reactant by itself. A window is where growth is self-limited, the metal's share of the deposit is within 9 at.% of the film's, the precursor doesn't go on depositing with its residues, and no foreign solid is named. One is named only if it's favoured at the end of every dose (in unlimited growth, of the precursor's), among the elements and the incomplete set of compounds, nearly all binary, that were calculated. The face also has to hold over one atom a nm² of each of its foreign elements, even if only in whole ligands, so a solid may be favoured within a window too. Of several, the one that gains most for each of its atoms is named, though another may be more stable. Where the cycles swing, and no solid passes that test in all of them, one that passes it in over half of them is named. All four functionals put every checked deposition from a halide, a carbonyl or RuO4 too far uphill, by about half of its enthalpy's mean size, so a lack of growth, or etching, may be false even where they agree.", "doubt": "That rate is an upper bound, and the pressure can be several powers of ten off, so any etching, onset or end of growth there is unsure. ", "rev-vdW-DF2": {"outcomes": {"50 to 400 °C": "no growth of Ru, with solid SiO2 favoured", "425 °C": "self-limited growth, with solid RuO2 favoured", "450 to 650 °C": "self-limited growth"}, "°C": [100, 150, 250, 300, 350, 400], "Ru in a cycle": [0, 0, 0, 0, 0, 0, 0], "Ru from the precursor alone": [0, 0, 0, 0, 0, 0, 0], "at_400_°C_where_the_cycles_give_no_growth": {"left_on_each_nm2": {"O*": 15, "SiF*": 11, "Si*": 2.6}}}, "r²SCAN+rVV10": {"°C": [100, 150, 250, 300, 350, 400], "Ru in a cycle": [0, 0, 0, 0, 0, 0], "Ru from the precursor alone": [0, 0, 0, 0, 0, 0, 0], "still_changing_in_the_last_cycle": "175 °C", "where_the_layer_swings_from_cycle_to_cycle_so_that_the_last_ones'_mean_is_given": "200 °C", "at_175_°C_where_the_cycles_give_no_growth": {"most_limiting_step": "None was confirmed. Making RuO* → Ru(s) + O* ten times faster both ways raises the growth a few cycles later from 0.0001 to 0.00017, the most of 8 tried that pile up no residue, but that gain fades. No other step was followed so long."}}, "optB88-vdW": {"outcomes": {"50 to 150 °C": "no growth of Ru, with solid SiO2 favoured", "175 °C": "self-limited growth, with solid RuO2 favoured", "200 to 400 °C": "no growth of Ru, with solid SiO2 favoured", "425 to 450 °C": "self-limited growth, with solid RuO2 favoured", "475 to 650 °C": "self-limited growth"}, "°C": [100, 150, 250, 300, 350, 400], "Ru in a cycle": [0, 0, 0, 0, 0, 0, 0], "Ru from the precursor alone": [0, 0, 0, 0, 0, 0, 0], "where_the_layer_swings_from_cycle_to_cycle_so_that_the_last_ones'_mean_is_given": "175 °C", "at_150_°C_where_the_cycles_give_no_growth": {"left_on_each_nm2": {"SiF*": 9.7, "O*": 3.9, "RuOF*": 3.5, "Si*": 3.3}, "most_limiting_step": "The face is still slowly filling with F, of which the doses remove less than they bring."}}, "RPBE": {"outcomes": {"50 to 275 °C": "no growth of Ru, with solid SiO2 favoured", "300 °C": "no growth of Ru, with solid RuO2 favoured", "325 to 400 °C": "self-limited growth", "425 to 650 °C": "etching"}, "°C": [100, 150, 250, 300, 350, 400], "Ru in a cycle": [0, 0, 0, 0, 0, 1.4, 1.3], "Ru from the precursor alone": [0, 0, 0, 0, 0, -0.017, -1.6], "where_the_layer_swings_from_cycle_to_cycle_so_that_the_last_ones'_mean_is_given": "300 °C", "at_300_°C_where_the_cycles_give_no_growth": {"left_on_each_nm2": {"O*": 14, "Si*": 10, "SiF*": 4.3}}}, "rev-vdW-DF2, if every adsorbate crowds every other": {"50 °C": "no growth of Ru, with solid RuO2 favoured", "75 to 100 °C": "no growth of Ru, with solid SiO2 favoured", "125 to 425 °C": "no growth of Ru, with solid RuO2 favoured", "450 to 500 °C": "no growth of Ru", "525 to 550 °C": "self-limited growth, with solid RuO2 favoured", "575 to 600 °C": "self-limited growth, with solid Ru2Si3 favoured", "625 to 650 °C": "no growth of Ru, with solid Ru2Si3 favoured"}, "rev-vdW-DF2, if a metal atom can join or leave the film with one halogen, as at a kink": {"50 to 425 °C": "no growth of Ru, with solid SiO2 favoured", "450 to 500 °C": "self-limited growth, with solid SiO2 favoured", "525 °C": "self-limited growth", "550 to 650 °C": "etching"}}, "one_simulated_cycle": {"about": "Cycle 100 of rev-vdW-DF2's simulation at 425 °C, on each nm². Only the largest amounts are given.", "doses": [{"dose": "RuOF4", "gases_given_off_less_taken_up": {"RuOF4(g)": -36, "RuOF3(g)": 28, "SiF4(g)": 8.0, "SiF2(g)": 7.9, "RuF4(g)": 2.9, "RuO4(g)": 1.9, "O2(g)": 0.2}, "left_after_its_purge": {"O*": 14, "F*": 1.6}}, {"dose": "Si2H6", "gases_given_off_less_taken_up": {"H2(g)": 23, "Si2H6(g)": -8.1, "HF(g)": 0.99, "SiF4(g)": 0.15, "SiH3OH(g)": 0.15, "H2O(g)": 0.062, "SiH4(g)": 0.029}, "left_after_its_purge": {"Si*": 16, "O*": 14}}]}, "simulated_window_up_to_400_°C": {"rev-vdW-DF2": "none", "r²SCAN+rVV10": "none", "optB88-vdW": "none", "RPBE": "325 to 400 °C", "agreement": "The functionals disagree on whether there is one.", "rev-vdW-DF2, if every adsorbate crowds every other": "none", "rev-vdW-DF2, if the steps whose tops weren't found have no barrier": "none", "rev-vdW-DF2, if a metal atom can join or leave the film with one halogen, as at a kink": "none", "self-limited growth, without the window's other conditions": {"rev-vdW-DF2": "none", "r²SCAN+rVV10": "200 °C", "optB88-vdW": "175 °C", "RPBE": "325 to 400 °C"}}}